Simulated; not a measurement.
{"formula": "K2Co(H2P2O7)2·2H2O", "space_group": "P-1", "property": "refractive index and optical absorption", "method": {"name": "r²SCAN+U by independent particles, moved to HSE06's gap, without excitons, local fields, phonons or spin–orbit coupling", "program": "dft", "known_error": "We have no test on magnets, and in our tests on 54 other crystals with direct gaps over 1.2 eV, it missed the refractive index measured below the gap by 3% on average."}, "notes": ["In a magnet one shift for all transitions is crude, and those within an ion's own shell, which colour many such crystals, are missing.", "The onsets share the error of HSE06's gap. In our tests on 44 magnetic insulators of 3d metals, HSE06 missed the measured gap, mostly an edge of absorption, by 0.7 eV on average, and was usually too wide.", "Coordinates of k are in the reciprocal axes of the conventional cell.", "The remaining notes are on the crystal's structure and ground state.", "In our tests on oxides, the gap in r²SCAN with a U missed measured ones by 0.5 eV on average, and was about as often too wide as too narrow.", "r²SCAN+U can choose the wrong magnetic order, or give one to a crystal that really has none."], "caution": "The crystal's structure or ground state is in some doubt; see the notes after the results.", "values": {"refractive_index_at_long_wavelengths": 1.53, "electronic_permittivity": 2.33, "refractive_index_at_589_nm": 1.54, "refractive_index_at_589_nm_by_polarisation": {"at 43° from a": 1.51, "at 50° from b": 1.53, "at 26° from c": 1.56}, "birefringence_at_long_wavelengths": 0.048, "birefringence_at_589_nm": 0.049, "abbe_number": 81, "onset_of_direct_absorption_at_1_per_μm_eV": 6.35, "onset_above_band_gap_eV": 1.21, "onset_of_direct_absorption_at_10_per_μm_eV": 8.31, "direct_absorption_at_589_nm_per_μm": 0, "efficiency_of_an_ideal_solar_cell_0.5_μm_thick_by_direct_absorption_percent": 0.0}, "structure": {"cell": {"a": 6.84, "b": 7.387, "c": 7.556, "alpha": 80.02, "beta": 72.37, "gamma": 82.78}, "sites": [["K", "2i", 0.3881, 0.7586, 0.2001], ["Co", "1a", 0, 0, 0], ["H", "2i", 0.1272, 0.1761, 0.6424], ["H", "2i", 0.1124, 0.3143, 0.7838], ["H", "2i", 0.2501, 0.4513, 0.0308], ["H", "2i", 0.4477, 0.2267, 0.4277], ["P", "2i", 0.1786, 0.2226, 0.2558], ["P", "2i", 0.2499, 0.6863, 0.74], ["O", "2i", 0.0496, 0.2086, 0.7668], ["O", "2i", 0.063, 0.7345, 0.6469], ["O", "2i", 0.2075, 0.1024, 0.1071], ["O", "2i", 0.2424, 0.8215, 0.8694], ["O", "2i", 0.2411, 0.487, 0.8308], ["O", "2i", 0.2655, 0.1447, 0.4157], ["O", "2i", 0.2669, 0.4141, 0.1631], ["O", "2i", 0.4345, 0.7092, 0.5585]], "relaxed_in": "r²SCAN+U (U = 2.3 eV on Co)", "starting_structure": "a measured one from the Crystallography Open Database"}, "ground_state": {"method": "r²SCAN+U", "program": "dft", "energy_above_hull_meV_per_atom": 0, "magnetic_order": "ferromagnetic", "kind_of_order_is_decided_in_this_method": false}, "notes_on_the_results": {"notes": ["Every transition is moved up by 1.12 eV, which makes the least direct gap 5.14 eV, as in HSE06. That is also its band gap.", "The transition across r²SCAN+U's least direct gap, at the zone-boundary point k = (0, 0.5, 0.5), is forbidden or nearly so: its Kane energy 2|p|²/m is under 0.01 eV. No transition at that point up to 3.0 eV higher has a mean Kane energy of 1 eV.", "Direct absorption that is under 1 per μm, but can still matter in a thick piece, begins at the least direct gap of 5.14 eV.", "Some polarisation reaches 1 per μm at 6.34 eV, and each has done so by 6.93 eV. But they don't all reach it at once until 7.41 eV.", "Up to 12 eV, the mean ε₂, smoothed, has a peak of 0.54 at 8.5 eV.", "The remaining notes are on the crystal's structure and ground state.", "The magnetic order is undecided, since the lowest states are too close to rank with confidence."]}, "run_times": {"this_property": ["HSE06 single point with band energies (31 atoms, 3×3×3 k-mesh, bands at 8 k-points, spin-polarised): 1.7 min on 16 vCPUs (AMD EPYC).", "r²SCAN+U single point with independent-particle optics, 2 runs (31 atoms, 144 k-points, spin-polarised): 2.7 min (1 k-point for the optics, 55 empty bands) and 21 min (87 empty bands) on 16 vCPUs (AMD EPYC).", "Together these used 6.8 vCPU-hours."]}}